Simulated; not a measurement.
{"formula": "YPd2Al2", "space_group": "I4/mmm", "property": "relaxed structure and formation energy", "method": {"name": "r²SCAN", "program": "dft", "known_error": "On alloys and other crystals with few anions or none in our tests, it missed measured formation enthalpies by 0.05 eV per atom and volumes by 1.5% on average. Its competing phases and elements may have used any of our builds. Put on one zero, their energies agreed within 0.13 meV per atom in nine of ten, but about one magnetic run in fifty ended in another state."}, "notes": ["A learned potential took the relaxation's first steps, and DFT finished it. No distortion of lower symmetry was looked for, except any that an order of spins or orbitals brings, so the crystal may be unstable against one.", "The hull is built from a list of measured and predicted phases of these elements, in the same method. Most of those were relaxed by a learned potential and then loosely by DFT, which in a few left the potential's cell as it was.", "In our tests the cohesive energies of 22 transition metals missed by 0.4 eV per atom on average, and a compound carries its elements' errors in proportion.", "The states at the Fermi level are averaged over about 0.1 eV.", "The formation energy is relative to hcp Y (ferromagnetic in r²SCAN, unlike the real metal; the moments lower that metal by about 40 meV per Y atom), fcc Pd (ferromagnetic in r²SCAN, unlike the real metal; the moments lower that metal by about 10 meV per Pd atom) and fcc Al."], "structure": {"cell": {"a": 4.064, "c": 11.216}, "sites": [["Y", "2a", 0, 0, 0], ["Pd", "4e", 0, 0, 0.3811], ["Al", "4d", 0, 0.5, 0.25]], "relaxed_in": "r²SCAN", "before_relaxation": {"source": "a calculated one from the Open Quantum Materials Database", "space_group": "I4/mmm", "cell": {"a": 4.07, "c": 11.274}, "sites": [["Y", "2a", 0, 0, 0], ["Pd", "4e", 0, 0, 0.3814], ["Al", "4d", 0, 0.5, 0.25]]}}, "values": {"formation_energy_eV_per_atom": -0.867, "energy_above_hull_meV_per_atom": 62, "cohesive_energy_eV_per_atom": 4.77, "band_gap_eV": 0.0, "states_at_fermi_level_per_eV_per_atom": 0.53, "unenhanced_sommerfeld_coefficient_mJ_per_K2_per_mol_of_atoms": 1.25, "density_g_per_cm3": 6.38, "volume_Å3_per_atom": 18.52, "magnetic_order": "none", "dimensions_of_bonding": 3, "is_polar": false, "nearest_neighbours_Å": {"Pd–Al": 2.51, "Y–Pd": 3.17}, "neighbours": {"Y": "8 Pd at 3.17 Å and 8 Al at 3.46 Å", "Pd": "4 Al at 2.51 Å, 1 Pd at 2.67 Å and 4 Y at 3.17 Å", "Al": "4 Pd at 2.51 Å, 4 Al at 2.87 Å and 4 Y at 3.46 Å [distorted cuboctahedron]"}, "lowest_mixture_of_other_formulas": [{"formula": "YPd2Al3", "space_group": "P6/mmm", "share_of_atoms": 0.4, "formation_energy_eV_per_atom": -0.902, "structure_is_by_analogy": true}, {"formula": "YPd3Al2", "space_group": "P6_3/mmc", "share_of_atoms": 0.4, "formation_energy_eV_per_atom": -0.964, "structure_is_from": "OQMD"}, {"formula": "YPdAl", "space_group": "Pnma", "share_of_atoms": 0.2, "formation_energy_eV_per_atom": -0.916, "structure_is_from": "the Materials Project"}], "energy_above_that_mixture_meV_per_atom": 62}, "notes_on_the_results": {"notes": ["Another structure of this formula, one built by analogy in space group P4/nmm, lies 29 meV per atom below the crystal. That structure has a formation energy of −0.896 eV per atom and 18.4 Å³ per atom, and is listed with 10 atoms in its primitive cell. On its own mesh of k-points, that structure's gap is zero in r²SCAN.", "No lower state came from starting with parallel or opposed spins."]}, "run_times": {"relaxation_and_ground_state": ["The learned potential PET-MAD, first guess at the structure, which DFT may not use (5 atoms): 11 s on 4 vCPUs (AMD EPYC).", "r²SCAN single point, 10 runs: from 5 s (5 atoms, 392 k-points, light settings) to 16 s (10 atoms, 200 k-points, spin-polarised, light settings) on 4 vCPUs (Intel Xeon), summing to 88 s.", "r²SCAN single point (10 atoms, 288 k-points, spin-polarised, light settings): 7 s on 16 vCPUs (AMD EPYC).", "r²SCAN relaxation (5 atoms, 400 k-points, 6 steps): 11 s on 4 vCPUs (Intel Xeon).", "r²SCAN single point with band energies (5 atoms, 512 k-points, bands at 187 k-points): 12 s on 4 vCPUs (Intel Xeon).", "Together these used 10 vCPU-minutes."]}}